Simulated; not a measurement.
{"formula": "KPt2S3", "space_group": "R-3m", "property": "point defect", "of": {"defect": "F on S's site"}, "method": {"name": "HSE06 supercell at one k-point, with the atoms held where r²SCAN left them after a search in PBEsol, and corrected for its size", "program": "VASP 6.6.1, with our DFT code for the band gap and the permittivities, and pydefect 0.10.1 for the correction"}, "notes": ["Charges from +1 to −1 were calculated, in a supercell of 48 atoms whose images lie 10.4 Å apart. There, at one mean-value k-point, away from Γ, VASP relaxed nine defect structures with PBEsol, and then, with r²SCAN, the best at each charge that the defect held. A relaxation stops, often at its first step in the second functional, once it is predicted to gain under 4 meV more in the first or 8 meV in the second, and that gain is counted. One that runs out of steps may have up to 50 meV left. The size correction (after Kumagai and Oba) uses a static permittivity of 5.4 to 13.2 by axis.", "Only the nearest neighbours are listed, so longer bonds may be left out.", "The remaining notes are on the crystal's structure and ground state.", "The gap in r²SCAN is typically 20 to 30% too narrow, by our tests."], "values": {"host_band_gap_eV": 2.12, "stable_charges": [1, 0, -1], "transition_levels": [{"charges": "+1/0", "above_valence_band_eV": 0.93, "below_conduction_band_eV": 1.18}, {"charges": "0/-1", "above_valence_band_eV": 1.64, "below_conduction_band_eV": 0.47}]}, "structure": {"cell": {"a": 7.087, "c": 19.208}, "sites": [["K", "6c", 0, 0, 0.194], ["Pt", "3a", 0, 0, 0], ["Pt", "9e", 0.5, 0, 0], ["S", "18h", 0.1704, 0.8296, 0.0613]], "relaxed_in": "r²SCAN", "starting_structure": "a measured one from the Crystallography Open Database"}, "ground_state": {"method": "r²SCAN", "program": "our DFT code", "energy_above_hull_meV_per_atom": 0, "magnetic_order": "none"}, "notes_on_the_results": {"notes": ["VASP then ran HSE06 on three of the defect's structures and on the perfect cell, with the atoms held. Those are the states that were stable in r²SCAN or might become so, and the hybrid hasn't tested any other charge. The valence-band top is the perfect cell's highest level, moved by r²SCAN's step from its k-point to the true top, and the gap of 2.1 eV is HSE06's by our DFT code. These values leave out spin–orbit coupling, which narrows the ground state's gap by 0.10 eV.", "As the Fermi level rises through the gap, the defect's charge goes from +1 to 0, then −1. (+1/0) lies 0.93 eV above the valence-band top and 1.18 eV below the conduction-band bottom. (0/−1) lies 1.64 eV above the valence-band top and 0.47 eV below the conduction-band bottom.", "Counting from the valence-band top, the study from r²SCAN's energies, in the same gap, has (+1/0) at 1.01 eV; (0/−1) at 1.64 eV.", "At a charge of +1, it has 3 Pt at 2.24 to 2.37 Å, where S had 3 Pt at 2.34 to 2.40 Å. At a charge of 0, with one unpaired electron and 81% of the atoms' spin on one Pt and one S, it has 2 Pt at 2.17 Å, where S had 3 Pt at 2.34 to 2.40 Å (of which 1 Pt is now 2.84 Å away), and lies 0.4 Å off the site. At a charge of −1, it has 2 Pt at 2.18 Å, where S had 3 Pt at 2.34 to 2.40 Å (of which 1 Pt is now 2.99 Å away), and lies 0.6 Å off the site, and one K atom has moved 0.8 Å towards the defect's site."], "on_the_method": {"known_error": "Twenty donors' levels were 0.13 eV from measured ones on average, but the eight deeper than 0.1 eV were 0.3 off and the worst 1.2."}}, "run_times": {"this_property": ["Our DFT code, r²SCAN single point (12 atoms, 50 k-points): 4 s on 4 vCPUs (Intel Xeon 6975P-C).", "Our DFT code, HSE06 single point (12 atoms, 4×4×4 k-mesh): 22 s on 16 vCPUs (AMD EPYC).", "Our DFT code, r²SCAN single point with band energies (12 atoms, 4×4×4 k-mesh, bands at 4 k-points): 9 s on 4 vCPUs (Intel Xeon).", "Our DFT code, r²SCAN DFPT Γ-point phonons, permittivity and Born charges with their ground state (12 atoms, 108 k-points, further k-points of its own for the field's response): 56 s on 16 vCPUs (AMD EPYC).", "pydefect, finite-size charge corrections, 10 runs: 1 to 3 s each on 4 vCPUs (AMD EPYC), summing to 17 s.", "Its runs, timed or not, include those on the perfect crystal, and the semilocal search for the defect's structures."]}}